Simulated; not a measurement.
{"formula": "Zr3C2", "space_group": "R-3m", "property": "plasma frequency and Fermi velocity", "method": {"name": "r²SCAN", "program": "The DFT code and BoltzTraP2 26.3.1", "known_error": "In our tests on 28 metals, its plasma frequencies missed the measured ones by 13% in the median and were mostly too high, most of all in the magnets Fe and FeSn, at 1.7 and 2.6 times the measured."}, "notes": ["BoltzTraP2 interpolated the bands from 319 irreducible k-points. The sums over the Fermi surface are at 300 K, without spin–orbit coupling. The plasma frequency is Drude's, unscreened. All electrons are taken to have one mean free path λ, which isn't calculated. Correlations that make electrons heavier are left out.", "These are the figures of the magnetic order that is given, and can change much with that order."], "caution": "The crystal's structure or ground state is in some doubt; see the notes after the results.", "structure": {"cell": {"a": 3.337, "c": 24.456}, "sites": [["Zr", "3a", 0, 0, 0], ["Zr", "6c", 0, 0, 0.2271], ["C", "6c", 0, 0, 0.391]], "relaxed_in": "r²SCAN", "starting_structure": "a calculated one, made by putting other elements into a structure from the Materials Project or the Crystallography Open Database and relaxing it with the learned potential PET-OMat"}, "values": {"plasma_frequency_eV": 2.53, "rms_fermi_velocity_1e5_m_per_s": 3.1, "resistivity_times_mean_free_path_1e-16_ohm_m2": 27.2, "lowest_plasma_frequency_eV": 1.64, "highest_plasma_frequency_eV": 2.87, "resistivity_times_mean_free_path_along_best_axis_1e-16_ohm_m2": 22.2, "resistivity_times_mean_free_path_along_worst_axis_1e-16_ohm_m2": 49.5}, "ground_state": {"method": "r²SCAN", "program": "dft", "energy_above_hull_meV_per_atom": 33, "magnetic_order": "antiferromagnetic"}, "notes_on_the_results": {"notes": ["The plasma frequency is 2.87 eV in the ab plane and 1.64 along c, with a root mean square of 2.53. On their own k-mesh, these sums have 0.40 states per eV and atom at the Fermi level.", "The resistivity times λ is 22.2 × 10⁻¹⁶ Ω m² in the ab plane and 49.5 along c, with a harmonic mean of 27.2.", "The remaining notes are on the crystal's structure and ground state.", "The crystal lies 33 meV per atom above another structure of this formula, one from OQMD in space group Fddd.", "Only some starts reach its moments, and DFT often gives such a metal moments that the real one lacks, so this one's may not be real."]}, "run_times": {"this_property": ["r²SCAN single point with band energies (5 atoms, 1,250 k-points, bands at 104 k-points, spin-polarised): 46 s on 4 vCPUs (AMD EPYC).", "r²SCAN single point with band energies, 2 runs (5 atoms, 1,250 k-points, spin-polarised): 20 s (bands at 319 k-points) and 23 s (bands at 320 k-points) on 16 vCPUs (AMD EPYC).", "BoltzTraP2, band interpolation and Boltzmann transport, 2 runs (5 atoms, 4 bands): 4 s (104 irreducible k-points) and 5 s (319 irreducible k-points) on 4 vCPUs (Intel Xeon).", "Together these used 15 vCPU-minutes."]}}